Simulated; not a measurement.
{"formula": "NaH2SI", "space_group": "Pmma", "property": "one free layer's structure and bands, and the energy to peel it off the crystal", "method": {"name": "r²SCAN+rVV10, with HSE06 for the gap that is marked so", "program": "dft", "known_error": "In our tests its exfoliation energies lay within the wide scatter of measurements for three crystals and 35% under the one measurement for a fourth, the gaps of 11 monolayers were on average a fifth narrower than tunnelling spectra give on a substrate (which itself narrows them), and the ionisation energies of three dichalcogenides were within 0.15 eV of the usual values on a substrate, so that with the narrow gaps their affinities came out 0.4 to 0.6 eV too large, while wide-gap BN's ionisation energy was 1.5 eV too small. Those tests were all without HSE06."}, "notes": ["The layers touch through hydrogen atoms and may be held by hydrogen bonds, which hold none of the crystals in our tests.", "The layer's other figures leave out spin–orbit coupling.", "The shortest contact between the crystal's layers is H–I.", "The layer was relaxed with about 14 Å of vacuum between its images, keeping its symmetry, and wasn't tested for distortions or unstable vibrations. Its cell is converged to about 0.3% by its stress, with any steps made between relaxations in fixed cells.", "The space group and the ground state are the bulk crystal's, as are the sizes of the errors in the later notes, though their warnings about the method hold for the layer too.", "The remaining notes are on the crystal's structure and ground state.", "The gap in r²SCAN+rVV10 is typically 20 to 30% too narrow, by our tests.", "With spin–orbit coupling a gap in r²SCAN+rVV10 is usually too narrow, so it needn't be nearer the real one than the gap without."], "caution": "Some of these results are doubtful; see the notes after them.", "values": {"exfoliation_energy_meV_per_Å2": 21.5, "exfoliation_energy_meV_per_atom": 76, "layer_band_gap_eV": 3.94, "layer_gap_is_direct": true, "layer_valence_top_at": "Γ", "layer_conduction_bottom_at": "Γ", "layer_band_gap_hse06_eV": 4.25, "layer_band_gap_with_spin_orbit_eV": 3.76, "layer_ionisation_energy_eV": 5.29, "layer_electron_affinity_eV": 1.35, "layer_magnetic_order": "none", "layer_thickness_between_outermost_nuclei_Å": 6.19, "layer_strain_when_freed_percent": {"least": -0.4, "greatest": 2.2}, "layer_spacing_in_the_crystal_Å": 6.62, "shortest_contact_between_layers_Å": 2.76}, "structure": {"free_layer": {"layer_group_in_its_standard_setting": "pmma", "cell": {"a": 4.467, "b": 8.051, "gamma": 90.0}, "columns": ["element", "x", "y", "height_Å"], "atoms": [["Na", 0.0, 0.0, 0.0], ["Na", 0.0, 0.5, 0.0], ["H", 0.2173, 0.75, -3.093], ["H", 0.7827, 0.75, -3.093], ["H", 0.2173, 0.25, 3.093], ["H", 0.7827, 0.25, 3.093], ["S", 0.0, 0.75, -2.166], ["S", 0.0, 0.25, 2.166], ["I", 0.5, 0.25, -0.959], ["I", 0.5, 0.75, 0.959]], "relaxed_in": "r²SCAN+rVV10"}, "bulk_crystal": {"cell": {"a": 7.875, "b": 4.485, "c": 6.617}, "sites": [["Na", "2a", 0, 0, 0], ["H", "4k", 0.25, 0.2172, 0.4635], ["S", "2e", 0.25, 0, 0.3215], ["I", "2f", 0.25, 0.5, 0.8337]], "relaxed_in": "r²SCAN+rVV10", "starting_structure": "a calculated one, made by putting other elements into a structure from the Materials Project or the Crystallography Open Database and relaxing it with the learned potential PET-OMat"}}, "ground_state": {"method": "r²SCAN+rVV10", "program": "dft", "energy_above_hull_meV_per_atom": 26, "magnetic_order": "none"}, "notes_on_the_results": {"notes": ["Where the edges lie is less sure than the gap, since other valleys may come close.", "In HSE06, by the DFT code, at the same positions and without spin–orbit coupling, the layer's gap is 4.25 eV, direct or nearly so. The crystal's gap in HSE06 is 4.94 eV.", "In the DFT code's r²SCAN+rVV10, the layer's gap is 3.76 eV with spin–orbit coupling and 3.94 eV without.", "The lowest empty level lies so near the vacuum's that it may be a diffuse state, which spreads out from the layer's faces. Its depth, and so the gap and the affinity, can depend much on the functional."]}, "run_times": {"this_property": ["r²SCAN+rVV10 single point, 12 runs (10 atoms): from 4 s (60 k-points) to 14 s (15 k-points, cell with vacuum) on 4 vCPUs, summing to 87 s.", "r²SCAN+rVV10 relaxation in a fixed cell, 6 runs (10 atoms, 15 k-points, cell with vacuum): from 12 s (2 steps) to 29 s (5 steps) on 4 vCPUs (Intel Xeon), summing to 1.9 min.", "r²SCAN+rVV10 relaxation in a fixed cell, 2 runs (10 atoms, 60 k-points): 5 s (7 steps) and 7 s (9 steps) on 16 vCPUs (AMD EPYC).", "r²SCAN+rVV10 single point with band energies, 2 runs (10 atoms, 15 k-points, bands at 63 k-points, cell with vacuum): 8 to 10 s each on 16 vCPUs (AMD EPYC).", "r²SCAN+rVV10 single point with band energies, 2 runs (10 atoms, 15 k-points, bands at 10 k-points, cell with vacuum): 12 to 18 s each on 4 vCPUs (Intel Xeon).", "HSE06 single point with band energies (10 atoms, 15 k-points, bands at 3 k-points, cell with vacuum): 18 s on 32 vCPUs (Intel Xeon).", "HSE06 single point with band energies (10 atoms, 45 k-points, bands at 6 k-points): 9 s on 16 vCPUs (AMD EPYC).", "r²SCAN+rVV10+SOC single point with band energies, 2 runs (10 atoms, 15 k-points, cell with vacuum): 9 s (bands at 11 k-points) and 13 s (with a search for the band edges over many further k-points) on 16 vCPUs.", "Together these used 41 vCPU-minutes."]}}